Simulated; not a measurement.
{"material": "amorphous SiO₂/largely crystalline HfO₂ with an oxide layer of 50% Ge and 50% La, at 3.6×10¹⁴ cations/cm²", "family": "thinner and thicker dipole layers between amorphous silica and largely crystalline hafnia", "design": {"dopant": "La", "codopant": "Ge", "share": 50, "cations": 4}, "added_cations_1e14_per_cm2": {"Ge": 1.81, "La": 1.81}, "method": "Learned potentials made this structure. NEP89 quenched the two films, and PET-MAD relaxed them, and then, with every mass set to 25 u, melted the middle of the stack at 5000 K, held it at 3200 K for 4.5 ps, cooled it to 1400 K in 9 ps and then to 100 K, and relaxed it. r²SCAN at 500 eV (PAW, Γ point, dipole correction) then relaxed it for up to 12 steps, towards 0.12 eV/Å. Atoms tagged 0 stayed where the potentials put them, and those tagged 2 moved as one body. The undoped stacks' and crystalline oxides' values were calculated beforehand in the DFT code, with the same PAW files. A threshold shift is the vacuum step of a blank, which is the same stack with a layer of HfO₂, less this stack's. The blank's layer has as many cations as this one. What HSE06 adds to the blank is taken from a blank with eight. No cell was tested for whether bonds still join the silica to the hafnia.", "check_against_measurements": "At this dose the method failed its check. With La, Al and Y, mean shifts from the blank were 0.165 V off, where predicting no shift gives 0.166, though the three came out in the measured order. From the stack with no layer, which wasn't the check's zero, they were 0.05 V off. The measured values were interpolated or scaled from other doses, and the other elements and quantities are unchecked at this one. No measured shift was compared for Ge. Measured with La alone, in other stacks: −55 mV for each 10¹⁴/cm² (Suarez-Segovia et al., IEEE Electron Device Letters), and −0.35 V from a cap of unknown dose (Sato et al., VLSI Symposium 2008).", "limits": "There is no silicon channel, gate metal or fixed charge, and the layer was put at the interface by hand. The potentials have no explicit long-range electrostatics. PET-MAD's energies favour large dipoles more than r²SCAN's do, so it probably exaggerates differences between layers. The slab's free faces can set its gap. The melt's height is fixed by an assumed volume for each oxide, which the added thickness mostly repeats.", "note": "This is one small glass. Its step scatters from glass to glass by 0.6 to 1.2 V, depending on the layer, so only the mean of many is a prediction. A state's shares are as the DFT code divides it among the atoms, and another division would give other shares.", "zero_of_the_shifts": "The blank only adds HfO₂ to HfO₂, which should shift nothing, yet its vacuum step lies 0.21 ± 0.05 V from that of the stack with no layer, for an unknown cause. So the zero of these shifts is unsure by about that much, and those from the blank were mostly more negative than the measured ones.", "threshold_shift_of_all_cells_V": {"mean": -0.225, "standard_error": 0.069, "cells": 127, "mean_from_the_stack_with_no_layer": -0.007}, "r2SCAN": {"vacuum_step_hafnia_less_silica_eV": -1.459, "slab_gap_eV": 3.878, "highest_filled_state_shares": {"Si": 0.04, "O": 0.95, "Hf": 0.0, "Ge": 0.0, "La": 0.01}, "lowest_empty_state_shares": {"Si": 0.0, "O": 0.4, "Hf": 0.59, "Ge": 0.0, "La": 0.01}, "threshold_shift_V": 0.015, "largest_force_left_eV_per_angstrom": 0.103, "dopants": {"Ge": {"effective_coordination_number": 3.98, "oxygen_bond_angstrom": 1.749, "share_of_its_oxygens_on_Si": 0.43, "share_of_its_oxygens_on_Hf": 0.43}, "La": {"effective_coordination_number": 5.04, "oxygen_bond_angstrom": 2.392, "share_of_its_oxygens_on_Si": 0.42, "share_of_its_oxygens_on_Hf": 0.75}}, "Si_O_Si_bridges": 43, "oxygens_on_one_Si": 10, "O_O_bonds": 0}, "structure_from_the_learned_potentials": {"cell_angstrom": [10.5, 10.5, 28.0], "elements": "Si O O O O O O Si O Si O O Si O Si Si O O O O O O O Si O Si Si Si O Si O O Si O Si O O O Si Si O O O O O O Si Si O O O O O O Si Si O O O O O Si Si O O O O Si O Si O Si Hf O O Hf O O Hf Hf Hf O O Hf O O Hf O O O O O O Hf Hf O O Hf O O O O O O O O Hf O O Hf O O Hf Hf O O Hf O O O O O O Hf O Hf O O O Hf O O O Hf Hf Hf Hf O O O O O Hf Hf O Ge Ge La O O La O O O O", "tags": "11101010101011101001100101010110001111101001011000011100110100110100000121111222111222112121221211121112111222122122121122212111121221212121222211111111111", "positions_angstrom": [[7.041, 1.867, 15.12], [2.91, 10.013, 11.006], [0.215, 3.68, 14.566], [4.388, 4.452, 6.169], [1.44, 8.477, 9.656], [7.135, 4.186, 6.102], [9.86, 2.53, 11.983], [8.097, 5.47, 6.477], [7.262, 1.959, 12.126], [2.338, 1.19, 5.913], [6.418, 1.21, 9.884], [5.652, 2.505, 7.546], [5.763, 6.308, 9.126], [7.201, 6.699, 9.7], [8.396, 2.96, 12.632], [0.326, 8.301, 8.538], [8.097, 7.288, 11.959], [5.387, 7.601, 8.146], [7.51, 8.94, 7.08], [6.96, 9.886, 11.786], [4.433, 2.202, 16.865], [2.685, 3.723, 7.881], [7.8, 0.941, 7.67], [0.878, 2.787, 11.336], [9.202, 10.196, 5.524], [6.329, 0.835, 11.445], [0.176, 9.542, 5.856], [4.054, 2.034, 15.23], [9.549, 5.746, 5.776], [3.295, 1.05, 11.124], [9.499, 5.668, 10.488], [5.148, 8.707, 5.884], [6.307, 1.23, 8.318], [0.181, 9.492, 7.47], [1.971, 8.705, 11.197], [8.046, 2.9, 14.283], [9.35, 7.902, 9.129], [4.788, 6.191, 10.407], [8.717, 6.397, 9.256], [5.132, 10.328, 6.141], [7.794, 0.489, 15.268], [1.743, 5.409, 5.941], [5.978, 4.854, 8.383], [2.056, 1.794, 11.933], [0.517, 6.892, 7.748], [3.411, 1.785, 9.66], [4.448, 6.848, 11.863], [0.481, 6.482, 6.174], [0.49, 7.967, 5.388], [2.345, 2.781, 5.456], [3.814, 0.568, 5.596], [0.767, 8.826, 12.221], [10.028, 6.062, 13.17], [1.292, 4.264, 11.907], [2.765, 4.144, 6.311], [6.256, 7.944, 6.816], [8.105, 4.528, 12.342], [5.582, 7.867, 12.408], [8.501, 5.274, 8.052], [4.758, 1.093, 11.849], [6.557, 0.323, 5.478], [7.849, 10.387, 6.409], [7.096, 8.44, 12.597], [2.999, 7.533, 11.677], [1.267, 0.123, 5.284], [1.008, 2.656, 9.7], [5.297, 0.058, 7.766], [2.272, 2.344, 8.626], [1.971, 1.234, 7.497], [5.749, 4.013, 6.992], [7.004, 6.656, 6.197], [8.903, 5.906, 11.98], [10.022, 2.288, 22.281], [3.66, 7.556, 15.282], [9.985, 4.09, 18.397], [5.913, 2.343, 18.535], [1.912, 0.507, 19.072], [3.624, 4.037, 22.708], [2.181, 7.535, 21.186], [4.772, 5.785, 22.274], [8.491, 0.381, 17.19], [7.088, 2.406, 16.712], [9.871, 7.566, 18.956], [10.02, 5.787, 22.29], [6.022, 5.786, 20.689], [6.064, 0.535, 22.655], [0.449, 2.326, 18.608], [1.936, 5.892, 14.338], [8.872, 7.538, 22.716], [4.366, 5.691, 13.024], [8.875, 0.544, 22.716], [4.706, 0.648, 18.869], [8.873, 4.036, 22.711], [4.77, 9.282, 22.28], [3.2, 0.464, 17.487], [0.771, 9.28, 20.704], [4.408, 9.405, 17.13], [5.791, 9.267, 18.585], [0.282, 0.435, 14.38], [0.815, 4.039, 22.654], [7.17, 7.501, 19.11], [4.676, 4.126, 18.517], [1.939, 4.032, 19.029], [3.299, 9.284, 20.892], [7.267, 5.956, 17.016], [1.916, 7.598, 19.014], [3.149, 4.051, 17.224], [8.551, 2.288, 20.892], [0.815, 0.537, 22.654], [7.437, 7.537, 21.183], [7.217, 0.665, 18.881], [3.623, 7.535, 22.707], [10.022, 9.286, 22.292], [0.62, 5.858, 18.538], [8.55, 9.289, 20.905], [3.296, 5.786, 20.891], [0.522, 9.292, 18.609], [0.778, 2.286, 20.699], [3.052, 0.752, 15.326], [9.892, 0.541, 18.768], [0.77, 5.79, 20.703], [3.302, 2.284, 20.898], [6.064, 4.042, 22.655], [6.023, 5.715, 18.575], [3.624, 0.533, 22.711], [3.166, 7.728, 17.184], [1.894, 2.281, 17.164], [4.42, 5.06, 15.952], [9.947, 1.971, 16.65], [7.438, 0.538, 21.188], [1.872, 9.348, 17.081], [8.549, 5.788, 20.902], [6.063, 7.532, 22.65], [8.488, 7.564, 17.49], [7.435, 4.038, 21.183], [1.051, 1.921, 15.227], [4.77, 2.285, 22.287], [7.217, 9.197, 17.221], [6.024, 2.292, 20.704], [4.727, 7.308, 18.428], [0.814, 7.538, 22.664], [6.024, 9.281, 20.698], [2.186, 4.035, 21.182], [2.187, 0.534, 21.184], [2.16, 5.824, 17.168], [0.851, 4.908, 13.469], [3.692, 5.955, 14.62], [10.142, 8.821, 14.158], [9.948, 6.26, 16.782], [9.691, 9.219, 16.89], [8.856, 4.258, 16.342], [2.947, 3.183, 14.934], [7.838, 8.644, 13.992], [5.512, 1.942, 14.534], [7.144, 3.969, 19.056]]}, "structure_after_r2SCAN": {"cell_angstrom": [10.5, 10.5, 28.0], "elements": "Si O O O O O O Si O Si O O Si O Si Si O O O O O O O Si O Si Si Si O Si O O Si O Si O O O Si Si O O O O O O Si Si O O O O O O Si Si O O O O O Si Si O O O O Si O Si O Si Hf O O Hf O O Hf Hf Hf O O Hf O O Hf O O O O O O Hf Hf O O Hf O O O O O O O O Hf O O Hf O O Hf Hf O O Hf O O O O O O Hf O Hf O O O Hf O O O Hf Hf Hf Hf O O O O O Hf Hf O Ge Ge La O O La O O O O", "tags": "11101010101011101001100101010110001111101001011000011100110100110100000121111222111222112121221211121112111222122122121122212111121221212121222211111111111", "positions_angstrom": [[7.367, 1.929, 14.982], [2.871, 10.097, 11.086], [0.471, 3.828, 14.474], [4.388, 4.452, 6.169], [1.446, 8.529, 9.638], [7.135, 4.186, 6.102], [9.908, 2.719, 11.895], [8.097, 5.47, 6.477], [7.32, 2.098, 12.052], [2.338, 1.19, 5.913], [6.415, 1.234, 9.88], [5.652, 2.505, 7.546], [5.764, 6.307, 9.108], [7.199, 6.675, 9.72], [8.443, 3.137, 12.511], [0.326, 8.301, 8.538], [8.163, 7.456, 11.955], [5.387, 7.601, 8.146], [7.51, 8.94, 7.08], [6.995, 10.019, 11.848], [4.752, 2.383, 16.707], [2.685, 3.723, 7.881], [7.8, 0.941, 7.67], [0.935, 2.935, 11.283], [9.202, 10.196, 5.524], [6.346, 0.946, 11.456], [0.176, 9.542, 5.856], [4.363, 2.176, 15.078], [9.549, 5.746, 5.776], [3.304, 1.126, 11.142], [9.557, 5.777, 10.476], [5.148, 8.707, 5.884], [6.307, 1.23, 8.318], [0.181, 9.492, 7.47], [1.95, 8.763, 11.184], [8.254, 3.062, 14.169], [9.327, 7.932, 9.09], [4.728, 6.198, 10.324], [8.716, 6.422, 9.238], [5.132, 10.328, 6.141], [8.254, 0.613, 15.072], [1.743, 5.409, 5.941], [5.978, 4.854, 8.383], [2.1, 1.954, 11.924], [0.517, 6.892, 7.748], [3.418, 1.786, 9.646], [4.434, 6.905, 11.752], [0.481, 6.482, 6.174], [0.49, 7.967, 5.388], [2.345, 2.781, 5.456], [3.814, 0.568, 5.596], [0.708, 8.858, 12.164], [10.061, 6.12, 13.15], [1.377, 4.426, 11.787], [2.765, 4.144, 6.311], [6.256, 7.944, 6.816], [8.071, 4.686, 12.232], [5.572, 7.961, 12.2], [8.501, 5.274, 8.052], [4.774, 1.194, 11.86], [6.557, 0.323, 5.478], [7.849, 10.387, 6.409], [7.043, 8.521, 12.58], [2.976, 7.58, 11.634], [1.267, 0.123, 5.284], [1.018, 2.701, 9.666], [5.297, 0.058, 7.766], [2.272, 2.344, 8.626], [1.971, 1.234, 7.497], [5.749, 4.013, 6.992], [7.004, 6.656, 6.197], [8.937, 6.05, 11.952], [10.344, 2.483, 22.126], [3.9, 7.71, 15.113], [10.313, 4.263, 18.268], [6.222, 2.512, 18.396], [2.23, 0.704, 18.92], [3.946, 4.232, 22.552], [2.504, 7.73, 21.03], [5.095, 5.98, 22.118], [8.816, 0.585, 17.109], [7.413, 2.427, 16.58], [10.18, 7.756, 18.811], [10.342, 5.982, 22.134], [6.344, 5.981, 20.534], [6.386, 0.73, 22.5], [0.785, 2.501, 18.459], [2.099, 6.048, 14.224], [9.195, 7.733, 22.561], [4.47, 5.753, 12.906], [9.198, 0.739, 22.56], [5.024, 0.821, 18.717], [9.196, 4.231, 22.556], [5.093, 9.478, 22.124], [3.517, 0.64, 17.335], [1.094, 9.475, 20.549], [4.723, 9.576, 16.975], [6.092, 9.431, 18.432], [0.542, 0.663, 14.209], [1.137, 4.234, 22.499], [7.485, 7.683, 18.952], [4.996, 4.302, 18.362], [2.262, 4.212, 18.882], [3.622, 9.479, 20.736], [7.562, 6.144, 16.863], [2.232, 7.789, 18.859], [3.465, 4.218, 17.086], [8.874, 2.483, 20.737], [1.138, 0.732, 22.499], [7.76, 7.732, 21.027], [7.548, 0.869, 18.78], [3.946, 7.73, 22.551], [10.345, 9.482, 22.136], [0.928, 6.033, 18.383], [8.873, 9.484, 20.75], [3.618, 5.981, 20.735], [0.844, 9.462, 18.455], [1.101, 2.481, 20.543], [3.341, 0.915, 15.193], [10.208, 0.701, 18.642], [1.092, 5.985, 20.547], [3.625, 2.479, 20.742], [6.387, 4.237, 22.499], [6.328, 5.894, 18.42], [3.947, 0.728, 22.555], [3.472, 7.914, 17.019], [2.218, 2.462, 17.017], [4.681, 5.252, 15.814], [10.265, 2.141, 16.543], [7.76, 0.733, 21.032], [2.193, 9.535, 16.944], [8.872, 5.983, 20.746], [6.386, 7.727, 22.495], [8.797, 7.744, 17.342], [7.757, 4.234, 21.027], [1.36, 2.096, 15.075], [5.093, 2.48, 22.131], [7.531, 9.414, 17.099], [6.347, 2.487, 20.548], [5.04, 7.488, 18.266], [1.136, 7.733, 22.508], [6.347, 9.476, 20.542], [2.508, 4.23, 21.026], [2.51, 0.729, 21.028], [2.467, 6.001, 17.033], [0.992, 5.09, 13.358], [3.855, 6.089, 14.502], [9.956, 9.233, 13.987], [10.238, 6.41, 16.673], [9.997, 9.396, 16.733], [9.131, 4.415, 16.236], [3.283, 3.342, 14.758], [7.642, 8.672, 14.043], [5.834, 1.947, 14.431], [7.468, 4.15, 18.874]]}, "run_times": ["melt and quench of 2 cells with the learned potential PET-MAD, 64 runs (155 atoms): 2,180 to 5,433 s each on 4 vCPUs (AMD EPYC, Intel Xeon).", "r²SCAN relaxation, 128 runs (155 atoms): 104 to 811 s each on 16 vCPUs (AMD EPYC, Intel Xeon).", "HSE06 single point, 4 runs (155 atoms): 494 to 588 s each on 16 vCPUs (AMD EPYC)."]}